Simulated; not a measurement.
{"formula": "AgMnAsS3", "space_group": "P4_322", "property": "relaxed structure and formation energy", "method": {"name": "r²SCAN", "program": "dft", "known_error": "On compounds other than oxides and halides in our tests, it missed measured formation enthalpies by 0.06 eV per atom and volumes by 1.6% on average. Its competing phases and elements may have used any of our builds. Put on one zero, their energies agreed within 0.13 meV per atom in nine of ten, but about one magnetic run in fifty ended in another state."}, "notes": ["The hull is built from a list of measured and predicted phases of these elements, in the same method. Most of those were relaxed by a learned potential and then loosely by DFT, which in a few left the potential's cell as it was.", "In our tests the cohesive energies of 22 transition metals missed by 0.4 eV per atom on average, and a compound carries its elements' errors in proportion.", "A label such as Mn1 counts that element's sites, in the structure's order.", "Our list of phases has no other structure of this formula, so none was compared.", "Its gap is called direct or indirect in the zone of the magnetic cell, which is twice as large as the crystal's primitive cell and folds its bands.", "r²SCAN can choose the wrong magnetic order, or give one to a crystal that really has none."], "caution": "Some of these results are doubtful; see the notes after them.", "values": {"formation_energy_eV_per_atom": -0.47, "energy_above_hull_meV_per_atom": 21, "cohesive_energy_eV_per_atom": 3.44, "band_gap_eV": 1.39, "gap_is_direct": true, "least_direct_gap_eV": 1.39, "density_g_per_cm3": 4.66, "volume_Å3_per_atom": 19.82, "magnetic_order": "antiferromagnetic", "kind_of_order_is_decided_in_this_method": true, "net_moment_μB_per_formula_unit": 0.0, "dimensions_of_bonding": 3, "is_polar": false, "nearest_neighbours_Å": {"As–S": 2.25, "Mn–S": 2.49, "Ag–S": 2.6}, "neighbours": {"Ag": "6 S at 2.60 to 3.24 Å and 1 Ag at 3.23 Å [AgS₆ octahedron, uneven bonds, angles 72 to 113°]", "Mn1 and Mn2": "6 S at 2.49 to 2.78 Å [MnS₆ octahedron, uneven bonds, angles 80 to 94°]", "As": "3 S (1 at 2.25, 1 at 2.27 and 1 at 2.32 Å) [AsS₃ trigonal pyramid]", "S1": "1 As at 2.25 Å, 1 Mn at 2.49 Å and 2 Ag at 2.60 and 2.95 Å", "S2": "1 As at 2.32 Å, 4 Mn (2 at 2.62, 1 at 2.77 and 1 at 2.78 Å) and 1 Ag at 3.24 Å", "S3": "1 As at 2.27 Å, 1 Mn at 2.51 Å and 3 Ag (1 at 2.68, 1 at 2.73 and 1 at 2.89 Å)"}, "shortest_distances_of_other_pairs_Å": {"Mn–Mn": 3.79, "Ag–Mn": 3.95}, "lowest_mixture_of_other_formulas": [{"formula": "AgAsS2", "space_group": "R-3", "share_of_atoms": 0.667, "formation_energy_eV_per_atom": -0.177, "structure_is_from": "the Materials Project"}, {"formula": "MnS", "space_group": "F-43m", "share_of_atoms": 0.333, "formation_energy_eV_per_atom": -1.12, "structure_is_from": "the Materials Project"}], "energy_above_that_mixture_meV_per_atom": 21}, "structure": {"cell": {"a": 5.38, "c": 32.871}, "sites": [["Ag", "8d", 0.2272, 0.2574, 0.4678], ["Mn", "4c", 0.2904, 0.2904, 0.625], ["Mn", "4c", 0.7922, 0.7922, 0.625], ["As", "8d", 0.2376, 0.2574, 0.3], ["S", "8d", 0.1607, 0.2085, 0.0497], ["S", "8d", 0.1947, 0.3068, 0.3698], ["S", "8d", 0.2926, 0.3426, 0.5491]], "relaxed_in": "r²SCAN", "before_relaxation": {"source": "a calculated one from the Materials Cloud three-dimensional crystals database, as copied in the data set Massive Atomic Diversity", "space_group": "P4_322", "cell": {"a": 5.251, "c": 32.006}, "sites": [["Ag", "8d", 0.2275, 0.2569, 0.4655], ["Mn", "4c", 0.2904, 0.2904, 0.625], ["Mn", "4c", 0.794, 0.794, 0.625], ["As", "8d", 0.2349, 0.2626, 0.2974], ["S", "8d", 0.174, 0.2158, 0.0483], ["S", "8d", 0.1986, 0.3024, 0.3701], ["S", "8d", 0.2889, 0.3281, 0.5482]]}}, "notes_on_the_results": {"notes": ["DFT reaches this structure both by itself and after a learned potential has taken the relaxation's first steps. No distortion of lower symmetry was looked for, except any that an order of spins or orbitals brings, so the crystal may be unstable against one.", "Through its 6 S, Ag shares edges with 2 Ag, 4 Mn and 1 As, and corners with 4 Ag (Ag–S–Ag 150 to 152°), 1 Mn and 4 As. Through its 6 S, Mn1 shares edges with 4 Ag, 4 Mn and 2 As, and corners with 2 Ag, 4 Mn (Mn–S–Mn 172°) and 2 As. Through its 6 S, Mn2 shares edges with 4 Ag, 4 Mn and 2 As, and corners with 4 Mn (Mn–S–Mn 172°) and 2 As. Through its 3 S, As shares edges with 1 Ag and 2 Mn, and corners with 4 Ag and 2 Mn.", "The formation energy is relative to fcc Ag, antiferromagnetic δ-Mn (lower in r²SCAN than its usual form), black As (not its usual form) and orthorhombic S₈.", "The MnS in the mixture lies 45 meV per atom below its usual form, which is in space group Fm-3m (COD 9008675).", "Without a U, the gap in r²SCAN of a compound with moments on an open d shell can be several times too narrow."]}, "run_times": {"relaxation_and_ground_state": ["The learned potential PET-OMat, first guess at the structure, which DFT may not use (48 atoms): 13 s on 4 vCPUs (AMD EPYC).", "r²SCAN single point, 13 runs (spin-polarised): from 99 s (48 atoms, 32 k-points, light settings) to 9.4 min (96 atoms, 16 k-points, light settings) on 4 vCPUs, summing to 59 min.", "r²SCAN single point, 20 runs (spin-polarised): from 23 s (48 atoms, 32 k-points, light settings) to 3.1 min (96 atoms, 16 k-points, light settings) on 16 vCPUs (AMD EPYC), summing to 19 min.", "r²SCAN single point, 3 runs (96 atoms, spin-polarised): from 5 s (16 k-points, light settings) to 7 s (32 k-points) on one H100 GPU, summing to 18 s.", "r²SCAN relaxation, 2 runs (spin-polarised, 7 steps): 70 s (48 atoms, 32 k-points) and 94 s (96 atoms, 9 k-points) on 16 vCPUs (AMD EPYC).", "r²SCAN relaxation (48 atoms, 25 k-points, spin-polarised, 6 steps): 4.4 min on 4 vCPUs (Intel Xeon).", "r²SCAN single point with band energies, 2 runs (96 atoms, 32 k-points, spin-polarised): 3.7 min (bands at 17 k-points) and 4.1 min (bands at 20 k-points) on 16 vCPUs.", "Together these used 12 vCPU-hours and 18 s of an H100."]}}